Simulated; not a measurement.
{"formula": "Mg3RhAu2", "space_group": "P4/mmm", "property": "Mössbauer parameters", "of": {"nucleus": "197Au"}, "method": {"name": "r²SCAN", "program": "dft", "known_error": "Those of linear gold(I) were 11 to 38% too small, and those of square-planar gold(III) up to 1.9 mm/s off, most of all where the measured one is near zero."}, "notes": ["Spin–orbit coupling is left out, which can move the gradients at and beside Au. In our tests it moved some heavy elements' by next to nothing, and Bi's in Bi₂Se₃ by over half.", "The line was fitted to shifts from −1.47 to +2.45 mm/s, so one outside that range may be further off."], "structure": {"cell": {"a": 3.2, "c": 9.674}, "sites": [["Mg", "1a", 0, 0, 0], ["Mg", "2g", 0, 0, 0.3487], ["Rh", "1d", 0.5, 0.5, 0.5], ["Au", "2h", 0.5, 0.5, 0.1753]], "relaxed_in": "r²SCAN", "starting_structure": "a calculated one from the Alexandria database"}, "values": {"sites": {"Au": {"isomer_shift_mm_per_s": null, "quadrupole_splitting_mm_per_s": -0.69, "Vzz_1e21_V_per_m2": -6.5, "asymmetry": 0, "Vzz_axis": "along c (towards a neighbouring Rh)"}}}, "ground_state": {"method": "r²SCAN", "program": "dft", "energy_above_hull_meV_per_atom": 15, "magnetic_order": "none"}, "notes_on_the_results": {"notes": ["The parameters are for atoms at rest. Velocities are for the γ ray of 77.3 keV. The splitting has the sign of eQVzz, for the ground level's tabulated quadrupole moment Q of +547 mb (Stone, IAEA, INDC(NDS)-0833, 2021).", "At Au the isomer shift comes out as +4.26 mm/s.", "By Löwdin's projections in the DFT code, Au's d orbitals hold 9.83 electrons, and dxy + dx²−y² − (dxz + dyz)/2 − dz² is 0.00, with z along the axis of Vzz. These counts move charge from anions to cations, so they compare only between sites with like neighbours, and to about 0.03 electron. A positive imbalance makes Vzz more positive, but uneven p orbitals, which aren't counted, often outweigh it.", "The isomer shift is against a source in Pt, from the density at the nucleus by a straight line that is fitted to the measured shifts of 12 sites. It misses those by nearly a fifth of their range, so the shift isn't given as a value."]}, "run_times": {"this_property": ["r²SCAN single point with electric field gradients (6 atoms, 3,888 k-points): 60 s on 4 vCPUs (Intel Xeon).", "r²SCAN single point with electric field gradients on a coarser k-mesh as a check (6 atoms, 1,960 k-points): 23 s on 4 vCPUs (Intel Xeon).", "r²SCAN single point (6 atoms, 864 k-points): 13 s on 4 vCPUs (AMD EPYC).", "Together these used 6.4 vCPU-minutes."]}}